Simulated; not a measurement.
{"formula": "YSc2GaO", "space_group": "P4/mmm", "property": "orbital make-up of the electronic states", "method": {"name": "r²SCAN, with Löwdin's projections of the states", "program": "our DFT code", "known_error": "In our tests on 61 crystals, our DFT code and VASP agreed within 0.05 eV on a centre and 1 point on a share nine times in ten, but another choice of orbitals often changes a share by 10 to 60% of itself, and typically moves a centre by 0.1 eV, or by 0.3 for an early metal's d and 0.7 for a metal's p."}, "notes": ["Our DFT code projects the states on free atoms' orbitals, made orthogonal by Löwdin's method, and our own script averages over energy, so counts and shares are approximate.", "A shell's centre is the mean energy of the middle 80% of its filled states, over all its element's atoms, and its marks are the means around their 10% and 90% points. Its count includes its share of the bonds, so a formally empty shell has one too.", "What a shell has below the lowest energy that is counted, as in the 2s bands of N, O and F, is left out, so its count can be short.", "Energies are from the Fermi level, and states are counted down to −12 eV, or −17 for Ga 4s. A shell may have gaps between its marks, so its centre is a mean and needn't be a level. Weight in a distant band can pull a mark far out, and the centre too.", "Densities of states are of both spins, and are converged to about 5%, except beside narrow peaks and in dips. Those at the Fermi level are averaged over about 0.1 eV, so beside a steep edge they take in its tail.", "The rest of the states lies in shells that aren't named, such as most elements' outer s, or in no orbital, as between the atoms. Most metals' empty p shells aren't projected on, so their neighbours' counts and shares take in part of that weight.", "The d shells of Y and Sc are wide enough to take in part of the neighbours' states, so their weight in the filled states and at the Fermi level can be too high."], "structure": {"cell": {"a": 4.377, "c": 4.65}, "sites": [["Y", "1a", 0, 0, 0], ["Sc", "2e", 0, 0.5, 0.5], ["Ga", "1c", 0.5, 0.5, 0], ["O", "1b", 0, 0, 0.5]], "relaxed_in": "r²SCAN", "starting_structure": "a calculated one from the Alexandria database"}, "values": {"filled_shells": {"Y 4d": {"electrons_per_atom": 2.2, "centre_eV": -2.6, "lower_mark_eV": -7.1, "upper_mark_eV": -0.3}, "Sc 3d": {"electrons_per_atom": 1.8, "centre_eV": -2.07, "lower_mark_eV": -7.1, "upper_mark_eV": -0.2}, "Ga 4s": {"electrons_per_atom": 1.2, "centre_eV": -6.76, "lower_mark_eV": -7.7, "upper_mark_eV": -5.7}, "Ga 4p": {"electrons_per_atom": 2.7, "centre_eV": -2.27, "lower_mark_eV": -3.4, "upper_mark_eV": -1.5}, "O 2p": {"electrons_per_atom": 4.9, "centre_eV": -7.11, "lower_mark_eV": -7.9, "upper_mark_eV": -6.4}}, "states_at_the_fermi_level_per_eV_per_atom": 0.67, "mean_states_per_eV_per_atom_in_ranges_from_the_fermi_level": {"−1.5 to 0 eV": 0.36, "−0.3 to 0 eV": 0.56, "0 to 0.3 eV": 0.85, "0 to 1.5 eV": 1.0}, "shares_at_the_fermi_level_percent": {"Sc 3d": 62, "Y 4d": 27, "Ga 4p": 2, "O 2p": 2, "the rest": 7}, "states_at_the_fermi_level_per_eV_per_atom_of_its_element": {"Y 4d": 0.89, "Sc 3d": 1.04, "Ga 4s": 0.004, "Ga 4p": 0.077, "O 2p": 0.063}}, "ground_state": {"method": "r²SCAN", "program": "our DFT code", "energy_above_hull_meV_per_atom": 88, "magnetic_order": "none"}, "notes_on_the_results": {"notes": ["Within 1.5 eV of the Fermi level the density of states, per eV and atom and averaged over about 0.1 eV, is highest (1.46) at +0.70 eV. It stays above half of that from +0.53 to +1.43 eV. Within 1.5 eV of the Fermi level it is lowest (0.12) at −1.05 eV."]}, "run_times": {"this_property": ["Our DFT code, r²SCAN single point with density of states (5 atoms, 8×8×8 k-mesh, 3,150-point k-mesh for the density of states): 23 s on 4 vCPUs (AMD EPYC)."]}}